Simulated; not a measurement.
{"formula": "Sc5SbS4", "space_group": "Immm", "property": "surface energy and work function", "of": {"face": "(0 1 1)", "termination": "half a plane of Sc, with S at 0.53 Å, Sc at 1.04 Å, S at 1.53 Å and Sc at 2.01 Å beneath it as cut"}, "method": {"name": "r²SCAN on a slab", "program": "dft", "known_error": "In our r²SCAN tests, work functions were 0.2 eV too low on average and up to 0.7 (37 faces of 16 crystals), and five elements' mean surface energies within 21% of measurement; compounds' are untested."}, "notes": ["The surface stress is rough: in our test on one face of a metal, it went from 0.8 to 1.9 N/m with the mesh and the thickness.", "The cut leaves half of one plane on each side, and a face that ends in a whole plane can have very different values.", "The cut breaks 16.2 Sc–S (2.69 to 2.71 Å), 10.8 Sc–Sc (3.68 Å) and 2.7 Sc–Sb (2.70 Å) bonds per nm², for the two new faces together.", "The slab is bare and stoichiometric. A learned potential (PET-OMat) chose its cut and starting positions, from which r²SCAN relaxed it. A reconstruction may have been missed, and no other thickness was tried.", "The values leave out spin–orbit coupling."], "structure": {"cell": {"a": 3.765, "b": 5.403, "c": 18.924}, "sites": [["Sc", "2a", 0, 0, 0], ["Sc", "4i", 0, 0, 0.1996], ["Sc", "4i", 0, 0, 0.3869], ["Sb", "2d", 0.5, 0, 0.5], ["S", "4j", 0.5, 0, 0.1017], ["S", "4j", 0.5, 0, 0.2947]], "relaxed_in": "r²SCAN", "starting_structure": "a calculated one from the Alexandria database", "slab": {"atoms": 60, "thickness_A": 15.6, "surface_cell": {"a": 7.53, "b": 10.02, "gamma": 79.2}}}, "values": {"surface_energy_J_per_m2": 0.66, "work_function_eV": 2.28, "tensile_surface_stress_averaged_over_directions_N_per_m": -0.5, "outer_atoms_move_out_from_slab_middle_A": {"Sc": -0.16}}, "ground_state": {"method": "r²SCAN", "program": "dft", "energy_above_hull_meV_per_atom": 81, "magnetic_order": "none"}, "run_times": {"this_property": ["The learned potential PET-OMat, first guess at the structure, which DFT may not use (10 atoms): 7 s on 4 vCPUs (Intel Xeon).", "The learned potential PET-OMat, screening and relaxations of candidate slabs, 3 runs (at most 112 atoms): from 35 s (1 face) to 4.2 min (14 faces) on 16 vCPUs, summing to 5.6 min.", "r²SCAN relaxation in a fixed cell (40 atoms, 20 k-points, cell with vacuum, 4 steps): 3.1 min on 4 vCPUs (Intel Xeon Platinum 8488C).", "r²SCAN relaxation in a fixed cell, 2 runs (cell with vacuum, 5 steps): 32 s (40 atoms, 35 k-points) and 85 s (60 atoms, 20 k-points) on 16 vCPUs (AMD EPYC).", "r²SCAN single point, 4 runs: from 51 s (10 atoms, 1,080 k-points) to 4.3 min (40 atoms, 45 k-points, cell with vacuum) on 4 vCPUs, summing to 12 min.", "r²SCAN single point, 2 runs (cell with vacuum): 46 s (40 atoms, 80 k-points) and 99 s (60 atoms, 48 k-points) on 16 vCPUs (AMD EPYC).", "Together these used 3.7 vCPU-hours.", "These runs were for 3 cuts of its faces together."]}}